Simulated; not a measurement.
{"formula": "Cd2VO3(PO4)", "space_group": "Cm", "property": "relaxed structure and formation energy", "method": {"name": "r²SCAN", "program": "dft", "known_error": "On oxides and halides in our tests, it missed measured formation enthalpies by 0.07 eV per atom and volumes by 1% on average. Its competing phases and elements may have used any of our builds. Put on one zero, their energies agreed within 0.13 meV per atom in nine of ten, but about one magnetic run in fifty ended in another state."}, "notes": ["A learned potential took the relaxation's first steps, and DFT finished it. No distortion of lower symmetry was looked for, except any that an order of spins or orbitals brings, so the crystal may be unstable against one.", "The hull is built from a list of measured and predicted phases of these elements, in the same method. Most of those were relaxed by a learned potential and then loosely by DFT, which in a few left the potential's cell as it was.", "In our tests the cohesive energies of 22 transition metals missed by 0.4 eV per atom on average, and a compound carries its elements' errors in proportion.", "A label such as O1 counts that element's sites, in the structure's order.", "The formation energy is relative to hcp Cd, bcc V, black P (measured enthalpies usually start from red P or else from white P, which lies higher) and O₂ molecules.", "In our tests on thirteen oxides of pentavalent V, the gap in r²SCAN was from 13% narrower than the measured one to 30% wider, and more often wider."], "values": {"formation_energy_eV_per_atom": -2.159, "energy_above_hull_meV_per_atom": 0, "cohesive_energy_eV_per_atom": 4.89, "band_gap_eV": 3.24, "gap_is_direct": false, "least_direct_gap_eV": 3.35, "density_g_per_cm3": 4.77, "volume_Å3_per_atom": 13.25, "magnetic_order": "none", "dimensions_of_bonding": 3, "is_polar": true, "nearest_neighbours_Å": {"P–O": 1.53, "V–O": 1.68, "Cd–O": 2.2}, "neighbours": {"Cd": "6 O at 2.20 to 2.39 Å", "V": "4 O (1 at 1.68, 2 at 1.69 and 1 at 1.78 Å) [VO₄ tetrahedron]", "P": "4 O (1 at 1.53, 2 at 1.54 and 1 at 1.57 Å)", "O1 and O5": "1 V at 1.68 to 1.69 Å and 2 Cd at 2.20 to 2.36 Å", "O2": "1 P at 1.57 Å and 1 V at 1.78 Å (P–O–V 174°)", "O3 and O4": "1 P at 1.53 to 1.54 Å and 2 Cd at 2.29 to 2.39 Å"}, "shortest_distances_of_other_pairs_Å": {"Cd–Cd": 3.48, "Cd–V": 3.5}, "lowest_mixture_of_other_formulas": [{"formula": "Cd2P2O7", "space_group": "P-1", "share_of_atoms": 0.5, "formation_energy_eV_per_atom": -2.128, "structure_is_from": "the Materials Project"}, {"formula": "Cd2V2O7", "space_group": "C2/m", "share_of_atoms": 0.5, "formation_energy_eV_per_atom": -2.172, "structure_is_from": "the Materials Project"}], "energy_above_that_mixture_meV_per_atom": -9}, "structure": {"cell": {"a": 6.972, "b": 8.948, "c": 4.786, "beta": 102.44}, "sites": [["Cd", "4b", 0, 0.1944, 0], ["V", "2a", 0.2915, 0, 0.5864], ["P", "2a", 0.7305, 0, 0.4067], ["O", "2a", 0.133, 0, 0.2675], ["O", "2a", 0.5301, 0, 0.5077], ["O", "2a", 0.8914, 0, 0.6802], ["O", "4b", 0.2354, 0.3579, 0.2287], ["O", "4b", 0.2667, 0.1553, 0.7759]], "relaxed_in": "r²SCAN", "before_relaxation": {"source": "a calculated one from the Open Quantum Materials Database", "space_group": "Cm", "cell": {"a": 6.923, "b": 8.911, "c": 4.78, "beta": 102.01}, "sites": [["Cd", "4b", 0, 0.1978, 0], ["V", "2a", 0.2891, 0, 0.5833], ["P", "2a", 0.7354, 0, 0.41], ["O", "2a", 0.1403, 0, 0.2526], ["O", "2a", 0.539, 0, 0.5259], ["O", "2a", 0.905, 0, 0.6747], ["O", "4b", 0.2377, 0.3567, 0.2299], ["O", "4b", 0.2616, 0.1607, 0.7669]]}}, "notes_on_the_results": {"notes": ["Through its 6 O, Cd shares edges with 3 Cd, and corners with 3 V and 3 P. Through its 4 O, V shares corners with 6 Cd and 1 P. Through its 4 O, P shares corners with 6 Cd and 1 V.", "Another structure of this formula, one from the Materials Project in space group P2_1, lies 1 meV per atom below the crystal, which counts as a tie, and has nearly the same volume.", "No moments survive from a start with parallel spins.", "The band gap is indirect, from the zone-boundary point k = (0, 0, 0.5) to a point near k = (0.3, 0, −0.13). The least direct gap lies at the zone-boundary point k = (0, 0, 0.5). Here k is in the reciprocal axes of the conventional cell."]}, "run_times": {"relaxation_and_ground_state": ["The learned potential PET-OMat, first guess at the structure, which DFT may not use (11 atoms): 11 s on 4 vCPUs (AMD EPYC).", "r²SCAN single point, 2 runs (11 atoms): 22 s (75 k-points, spin-polarised) and 33 s (288 k-points) on 4 vCPUs (Intel Xeon).", "r²SCAN relaxation (11 atoms, 75 k-points, 7 steps): 20 s on 4 vCPUs (Intel Xeon).", "r²SCAN single point with band energies, 2 runs (11 atoms, 75 k-points): 14 s (bands at 15 k-points) and 28 s (bands at 115 k-points) on 4 vCPUs (Intel Xeon).", "Together these used 8.5 vCPU-minutes."]}}